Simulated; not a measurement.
{"formula": "Y2Nb4Al3N3", "space_group": "C2/c", "property": "relaxed structure and formation energy", "method": {"name": "r²SCAN", "program": "dft", "known_error": "On compounds other than oxides and halides in our tests, it missed measured formation enthalpies by 0.06 eV per atom and volumes by 1.6% on average. Its competing phases and elements may have used any of our builds. Put on one zero, their energies agreed within 0.13 meV per atom in nine of ten, but about one magnetic run in fifty ended in another state."}, "notes": ["A learned potential took the relaxation's first steps, and DFT finished it. No distortion of lower symmetry was looked for, except any that an order of spins or orbitals brings, so the crystal may be unstable against one.", "The hull is built from a list of measured and predicted phases of these elements, in the same method. Most of those were relaxed by a learned potential and then loosely by DFT, which in a few left the potential's cell as it was.", "In our tests the cohesive energies of 22 transition metals missed by 0.4 eV per atom on average, and a compound carries its elements' errors in proportion.", "The states at the Fermi level are averaged over about 0.1 eV.", "A label such as Nb1 counts that element's sites, in the structure's order.", "Our list of phases has no other structure of this formula, so none was compared."], "values": {"formation_energy_eV_per_atom": -0.993, "energy_above_hull_meV_per_atom": 125, "cohesive_energy_eV_per_atom": 5.92, "band_gap_eV": 0.0, "states_at_fermi_level_per_eV_per_atom": 0.47, "unenhanced_sommerfeld_coefficient_mJ_per_K2_per_mol_of_atoms": 1.1, "density_g_per_cm3": 5.96, "volume_Å3_per_atom": 15.61, "magnetic_order": "none", "dimensions_of_bonding": 3, "is_polar": false, "nearest_neighbours_Å": {"Nb–N": 2.14, "Y–N": 2.41, "Al–Al": 2.79}, "neighbours": {"Y": "3 N (2 at 2.41 and 1 at 2.47 Å), 8 Nb at 3.21 to 3.29 Å, 6 Al at 3.28 to 3.46 Å and 1 Y at 3.63 Å", "Nb1 and Nb2": "3 N at 2.14 to 2.20 Å, 5 Nb at 2.85 to 3.25 Å, 3 Al at 2.88 to 2.89 Å and 4 Y at 3.21 to 3.29 Å", "Al1 and Al2": "4 Al at 2.79 to 2.80 Å, 4 Nb at 2.88 to 2.89 Å and 4 Y at 3.28 to 3.46 Å", "N1": "4 Nb at 2.14 Å and 2 Y at 2.47 Å [NNb₄Y₂ octahedron, angles 84 to 96°]", "N2": "4 Nb (1 at 2.14, 1 at 2.15 and 2 at 2.20 Å) and 2 Y at 2.41 Å [NNb₄Y₂ octahedron, angles 81 to 98°]"}, "lowest_mixture_of_other_formulas": [{"formula": "Nb3Al2N", "space_group": "P4_132", "share_of_atoms": 0.5, "formation_energy_eV_per_atom": -0.796, "structure_is_from": "the Materials Project"}, {"formula": "YN", "space_group": "Fm-3m", "share_of_atoms": 0.333, "formation_energy_eV_per_atom": -1.959, "structure_is_from": "the Materials Project"}, {"formula": "Nb2Al", "space_group": "P4_2/mnm", "share_of_atoms": 0.1, "formation_energy_eV_per_atom": -0.349, "structure_is_from": "the Materials Project"}, {"formula": "NbAl3", "space_group": "I4/mmm", "share_of_atoms": 0.067, "formation_energy_eV_per_atom": -0.481, "structure_is_from": "the Materials Project"}], "energy_above_that_mixture_meV_per_atom": 125}, "structure": {"cell": {"a": 9.65, "b": 5.598, "c": 14.246, "beta": 103.21}, "sites": [["Y", "8f", 0.0414, 0.0795, 0.8859], ["Nb", "8f", 0.1096, 0.4137, 0.0773], ["Nb", "8f", 0.2257, 0.4204, 0.4224], ["Al", "4e", 0, 0.4299, 0.25], ["Al", "8f", 0.2445, 0.1614, 0.2507], ["N", "4c", 0.25, 0.25, 0], ["N", "8f", 0.0821, 0.2441, 0.5]], "relaxed_in": "r²SCAN", "before_relaxation": {"source": "a calculated one from the Open Quantum Materials Database", "space_group": "C2/c", "cell": {"a": 9.674, "b": 5.6, "c": 14.302, "beta": 103.25}, "sites": [["Y", "8f", 0.042, 0.0809, 0.886], ["Nb", "8f", 0.1102, 0.4122, 0.079], ["Nb", "8f", 0.2256, 0.4195, 0.421], ["Al", "4e", 0, 0.429, 0.25], ["Al", "8f", 0.2437, 0.1587, 0.2507], ["N", "4c", 0.25, 0.25, 0], ["N", "8f", 0.0821, 0.2455, 0.5]]}}, "notes_on_the_results": {"notes": ["Through its 3 N, Y shares edges with 1 Y and 2 Nb, and corners with 1 Y (Y–N–Y 180°) and 8 Nb. Through its 3 N, each Nb shares edges with 1 Y and 2 Nb, and corners with 4 Y and 5 Nb (Nb–N–Nb 96 to 180°). That count leaves out Al.", "The formation energy is relative to hcp Y (ferromagnetic in r²SCAN, unlike the real metal; the moments lower that metal by about 40 meV per Y atom), bcc Nb, fcc Al and N₂ molecules.", "No lower state came from starting with parallel or opposed spins."]}, "run_times": {"relaxation_and_ground_state": ["The learned potential PET-MAD, first guess at the structure, which DFT may not use (24 atoms): 28 s on 4 vCPUs (AMD EPYC).", "r²SCAN single point (24 atoms, 24 k-points, spin-polarised): 45 s on 4 vCPUs (Intel Xeon).", "r²SCAN single point, 13 runs: from 9 s (24 atoms, 96 k-points, light settings) to 1.8 min (24 atoms, 90 k-points, spin-polarised, light settings) on 16 vCPUs (Intel Xeon), summing to 7.4 min.", "r²SCAN relaxation (24 atoms, 120 k-points, 6 steps): 38 s on 16 vCPUs (Intel Xeon).", "r²SCAN single point with band energies (24 atoms, 144 k-points, bands at 164 k-points): 38 s on 16 vCPUs (Intel Xeon).", "Together these used 2.4 vCPU-hours."]}}